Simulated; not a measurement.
{"formula": "TiNb2Ir3", "space_group": "Cmmm", "property": "optical response and colour of a metal", "method": {"name": "r²SCAN", "program": "dft", "known_error": "In our tests on 21 metals, its reflectance near 633 nm missed the measured one by 4 percentage points in the median, but by 19 to 28 in copper, TiN and AuAl₂, and in an earlier test by 38 in VN."}, "notes": ["The spectrum is that of independent particles, without local fields or spin–orbit coupling. The free electrons' damping isn't calculated, but taken as 0.1 eV. The transitions between bands are smeared by 0.1 eV, and their lifetimes, which would smooth peaks and dips, are left out.", "A reflectance is a flat surface's at normal incidence, and the colour is that of its mirror reflection in daylight. They and ε are means over polarisations. The film is free-standing and has that mean ε, and the sunlight is AM1.5G. The sphere is far smaller than the wavelength, and a value for a range is a mean over photon energy.", "The lowest plasmon is taken as the first energy at which ε₁ rises through zero with an ε₂ under 2, or under 5 if that zero is sharp. The strongest peak of energy loss can lie far higher. Over 8 eV ε₁ often grazes zero, so the plasmon can be many eV wide, and another zero could have counted. Its energy hasn't been tested against measurement."], "structure": {"cell": {"a": 4.092, "b": 12.277, "c": 7.437}, "sites": [["Ti", "4i", 0, 0.331, 0], ["Nb", "2a", 0, 0, 0], ["Nb", "2d", 0, 0, 0.5], ["Nb", "4j", 0, 0.3337, 0.5], ["Ir", "4l", 0, 0.5, 0.2371], ["Ir", "8n", 0, 0.1673, 0.2348]], "relaxed_in": "r²SCAN", "starting_structure": "a calculated one from the Alexandria database"}, "values": {"unscreened_plasma_energy_of_free_electrons_eV": 5.44, "least_unscreened_plasma_energy_over_polarisations_eV": 4.26, "polarisation_of_plasmon_and_onset": "along a", "lowest_plasmon_eV": 13.03, "interband_onset_eV": null, "reflectance_percent": {"450 nm": 60, "550 nm": 56, "633 nm": 53, "650 nm": 52}, "permittivity_at_633_nm": {"ε1": 16, "ε2": 26}, "interband_ε2": {"0.5 eV": 64, "0.75 eV": 49, "1 eV": 33, "1.25 eV": 13, "1.5 eV": 16, "2 eV": 27, "3 eV": 28, "5 eV": 15}, "colour_CIELAB": {"L*": 80, "a*": -1, "b*": -4, "C*": 4}, "sunlight_absorbed_by_an_opaque_piece_percent": 39, "daylight_through_a_10_nm_film_percent": 13, "width_of_hyperbolic_range_eV": 0.0, "absorption_of_a_small_sphere_in_water_um2_per_um3": {"400 to 700 nm": 7.6, "700 to 1350 nm": 5.7}, "mean_interband_ε2_from_800_to_2500_nm": 34}, "ground_state": {"method": "r²SCAN", "program": "dft", "energy_above_hull_meV_per_atom": 41, "magnetic_order": "none"}, "notes_on_the_results": {"notes": ["The free electrons' plasma energy is 5.44 eV (6.0 along a, 5.9 along b and 4.3 along c). The plasmon is given for light polarised along a, where the crystal conducts best. That polarisation's ε₁ first rises through zero at 1.30 eV, but with an ε₂ of 13 that is too damped to count as a plasmon. The lowest zero that is sharp, or has little loss, is the plasmon at 13.03 eV.", "Up to 8 eV, the mean ε₂ of the transitions between bands has a local peak of 34 at 2.6 eV. For light polarised along a, the ε₂ of the transitions between bands is already over 1 at 0.3 eV, the lowest energy that is looked at, so no onset is given. A clear window, in which it stays under 1 just above the plasmon, is looked for only where the plasmon lies under 5 eV.", "At 633 nm, depending on the polarisation, it reflects 55% along a, 55% along b and 48% along c, a contrast of 7 points.", "Between 0.5 and 5 eV, a small sphere of it in water absorbs with its most prominent peak at 1.28 eV, where its cross-section for each volume is 8.8 μm² per μm³ and ε is −1.9 + 13i for the polarisation that absorbs most. By 5 eV that cross-section has risen further, to 36. The sphere's plasmon needs ε₁ near −3.5 and a small ε₂.", "From 2.69 eV to 4.49 eV, ε₁ is negative for one polarisation and positive for another, and that is the widest of several such stretches. But to count as hyperbolic it has to be larger in size than ε₂ in both, and no such range is 0.05 eV wide. Within that stretch it comes nearest at 3.03 eV, where ε is −7.7 + 29i along a, −7.3 + 29i along b and 5.9 + 23i along c."]}, "run_times": {"this_property": ["r²SCAN single point with independent-particle optics (12 atoms, 324 k-points, 209 bands, k·p interpolation between the k-points): 3.9 min on 4 vCPUs (AMD EPYC)."]}}